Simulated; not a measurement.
{"step": "Co(CH3CH(CH3)NCHCNCH(CH3)CH3)(iPr-dad)* → Co(iPr-dad)* + CH3CH(CH3)NCHCNCH(CH3)CH3*", "abbreviations": {"iPr-dad": "1,4-diisopropyl-1,4-diazabutadiene, C8H16N2"}, "face": "CoSi₂(110)", "about": "Part of a network of reactions for the thermal atomic layer deposition of CoSi2 on itself. The slab was cut from the crystal at rev-vdW-DF2's lattice (a = 5.349 Å), and is 7.6 Å thick, with its lowest 60% of atoms held and Co and Si outermost. In rev-vdW-DF2 its surface energy is 16% above that of the lowest face that was tried, (111), at chemical potentials midway between those of the film's equilibria with its two neighbouring solids. In rev-vdW-DF2's tests of this slab with Cl, CO and an adatom, a finer k-mesh than the energies' moved an energy of adsorption by up to 0.03 eV (1.8%), a wider cell (where the site was the same) by 0.02 eV (1.3%), and more held layers by 0.03 eV (1.8%), where the percentages are of those energies' mean size.", "method": "Plane-wave PAW DFT in our DFT code. rev-vdW-DF2 made the structures and vibrations, from starts that learned potentials proposed, and r²SCAN+rVV10, optB88-vdW and RPBE are single points on those structures. optB88-vdW is close kin to rev-vdW-DF2, so their agreement shows little, and RPBE has no dispersion, so it binds large fragments too weakly. A star marks what is adsorbed. Each fragment is alone in its cell on a clean face, where a film that grows is crowded and rough. Energies are electronic, with no zero-point energy unless they say so. The slab is Co40Si80, with its lowest 72 atoms held, in a cell of 1.62 nm² by 27.5 Å, with a dipole correction. Its k-mesh is 2×2 shifted for structures and 2×2 shifted for energies, which are extrapolated from a Gaussian smearing of 0.2 eV. Each energy had a search for lower electronic states. rev-vdW-DF2's also tested for a magnet, and the other methods have spin only where it found one. Wavenumbers are with the slab held still, so by the reduced mass the stretch of a bond to one of its atoms is too low, by up to about half where that atom is much the lighter. Reactants and products are each at their lowest found, and apart, from runs that aren't among those timed here. Atoms count as bonded within 1.22 times the sum of their covalent radii plus 0.1 Å, and hollows of different stacking aren't told apart.", "search": "The learned potential PET-MAD began 32 scans, and refined the lowest, which it also tried at 24 other places. Another learned potential climbed from 32 copies of the lowest tops. A second search began from a low pose of Co(CH3CH(CH3)NCHCNCH(CH3)CH3)(iPr-dad)* that DFT had relaxed. DFT tried 5 of the lowest paths, and a lower one may exist. Moves between sites and conformers are taken to be faster than the step. One calculator jumped between all these structures, which is the likely cause of any warning on its trajectory's energy.", "known_errors": ["Against 15 barriers of small molecules on Ru, Rh, Ir and NiAl, derived from measurements (three are those of functionals that match molecular beams, one of them RPBE), the mean absolute error was 0.41 eV (46% of the mean size) in rev-vdW-DF2, 0.50 (55%) in r²SCAN+rVV10, 0.35 (39%) in optB88-vdW and 0.16 (18%) in RPBE. On average rev-vdW-DF2 put the 7 from the gas 0.56 eV (77%) too low, the 5 splittings on the surface 0.29 eV (31%) too low and the 3 recombinations 0.28 eV (22%) too high. In rev-vdW-DF2, 29 differences between them of over 0.2 eV (0.87 on average) were 58% off, and 86% had the right sign. So rev-vdW-DF2 missed our pass mark (0.2 eV and 25%, with differences under 50% off and 85% right in sign). RPBE met it. Trends between faces are barely tested. No measured case had a halogen, a precursor or a large ligand, or was on Mo or a silicide.", "In all 26 whole reactions that were checked against tabulated enthalpies (of metal halides, carbonyls and RuO₄), all four methods put the way from the gaseous precursor to the film too far uphill, by a mean 1.6 to 1.9 eV a molecule (47% to 57% of the mean size). Their spread doesn't show this error, and how it's shared among the steps is unknown.", "A random 162 steps were searched again on PET-MAD alone, about three times as hard and from another seed. In rev-vdW-DF2 its top was over 0.1 eV lower (about 14% of a typical barrier) in 24, and that much higher in 11. Only 10 of the lower ones were converged saddles that lead to the products, and those were at most 0.5 eV lower.", "As a test of the program alone, VASP made r²SCAN+rVV10 single points on the same structures for 1099 steps of smaller fragments without spin. Its barriers differed from our DFT code's by a mean 0.004 eV (0.6% of their mean size), and by at most 0.03."], "outcome": "The top is a saddle that was converged on DFT's forces, with a negative curvature along its mode. DFT relaxations from its two sides gave the structures before and after it. Those could stop at 0.05 eV/Å, so either may be a shelf and no true minimum.", "top_above_the_reactants_eV": {"rev-vdW-DF2": 0.87, "r²SCAN+rVV10": 0.62, "optB88-vdW": 1.01, "RPBE": 1.21, "range": "0.59 eV, 64% of their mean size (0.39 eV without RPBE)"}, "reaction_energy_eV": {"rev-vdW-DF2": -2.17, "r²SCAN+rVV10": -2.4, "optB88-vdW": -2.01, "RPBE": -2.37, "range": "0.39 eV, 17% of their mean size (0.39 eV without RPBE)", "signs": "agree"}, "rates": {"about": "By transition-state theory, at kT/h over the highest in free energy of the top and the two sides, with no tunnelling, diffusion or count of equivalent paths. Where two fragments meet, a constant is per site, and is to be multiplied by both coverages. The adsorbate's atoms vibrate harmonically on a rigid slab, with imaginary modes and those under 50 cm⁻¹ raised to that, which understates the entropy of what is loosely bound.", "°C": [200, 300, 400], "forward": {"rev-vdW-DF2_zero_point_change_to_the_top_eV": -0.14, "rev-vdW-DF2_prefactor_over_the_top_at_300_°C_per_s": "2.3e+12", "log10_rate_constant_per_s": {"rev-vdW-DF2": [4.5, 5.9, 6.9], "r²SCAN+rVV10": [7.2, 8.1, 8.8], "optB88-vdW": [3.0, 4.7, 5.9], "RPBE": [0.9, 2.9, 4.4], "range": [6.3, 5.2, 4.4], "range_without_RPBE": [4.2, 3.4, 2.9]}}, "backward": {"rev-vdW-DF2_zero_point_change_to_the_top_eV": -0.16, "rev-vdW-DF2_prefactor_over_the_top_at_300_°C_per_s": "2.1e+12", "log10_rate_constant_per_s": {"rev-vdW-DF2": [-18.4, -13.0, -9.2], "r²SCAN+rVV10": [-18.2, -12.8, -9.1], "optB88-vdW": [-18.2, -12.8, -9.0], "RPBE": [-24.3, -17.8, -13.3], "range": [6.1, 5.0, 4.3], "range_without_RPBE": [0.2, 0.2, 0.2]}}}, "in_rev-vdW-DF2": {"apart": {"Co(CH3CH(CH3)NCHCNCH(CH3)CH3)(iPr-dad)*": "Co to 2 Co and 2 Si; N to 1 Co (×2); N to 1 Si (×2); C to 1 Si", "Co(iPr-dad)*": "Co to 4 Co and 6 Si; N to 1 Co; C to 1 Si; N to 1 Si", "CH3CH(CH3)NCHCNCH(CH3)CH3*": "N to 1 Si; C to 1 Si; C to 1 Co; N to 1 Co and 1 Si"}, "along_the_path": {"before": {"eV_against_the_top_on_the_structures_mesh": -0.83, "parting_Co1–N42_Å": 1.9, "bonded": "Co to 1 Co and 1 Si; N to 1 Si; C to 1 Co and 1 Si (×2); N to 2 Si; N to 1 Co and 1 Si; N to 1 Co"}, "top": {"eV_against_the_top_on_the_structures_mesh": 0.0, "parting_Co1–N42_Å": 2.3, "bonded": "Co to 1 Co and 2 Si; N to 1 Si (×2); C to 1 Co; H to 1 Co; N to 1 Co and 1 Si; C to 1 Co and 1 Si; N to 1 Co"}, "after": {"eV_against_the_top_on_the_structures_mesh": -1.63, "parting_Co1–N42_Å": 3.91, "bonded": "Co to 4 Co and 6 Si; N to 1 Si (×2); C to 1 Co and 1 Si (×2); H to 1 Co; N to 1 Co and 1 Si; N to 1 Co"}}, "at_the_top": {"bonds_to_the_slab_Å": {"Co1–Si(s)": [2.26, 2.54], "Co1–Co(s)": [2.35], "N12–Si(s)": [1.9], "C13–Co(s)": [2.01], "H14–Co(s)": [1.68], "N17–Si(s)": [1.85], "N38–Si(s)": [1.95], "N38–Co(s)": [2.1], "C39–Si(s)": [1.89], "C39–Co(s)": [2.03], "N42–Co(s)": [2.0]}, "own_bonds_Å": {"C2–C6": 1.52, "C6–C8": 1.53, "Co1–N12": 2.04, "C6–N12": 1.5, "Co1–C13": 2.19, "N12–C13": 1.44, "C13–H14": 1.21, "Co1–C15": 2.07, "C13–C15": 1.45, "C15–N17": 1.37, "N17–C18": 1.47, "C18–C20": 1.53, "C18–C24": 1.53, "C28–C32": 1.52, "C32–C34": 1.53, "C32–N38": 1.5, "N38–C39": 1.41, "C39–C40": 1.43, "Co1–N42": 2.3, "C40–N42": 1.36, "N42–C43": 1.5, "C43–C45": 1.53, "C43–C49": 1.53}, "bader_charge_e": -2.74, "bader_charges_e": {"Co1": 0.28, "C2": 0.01, "C6": 0.33, "C8": 0.01, "N12": -1.28, "C13": 0.07, "C15": 0.31, "N17": -1.37, "C18": 0.34, "C20": 0.01, "C24": 0.02, "C28": 0.0, "C32": 0.31, "C34": 0.02, "N38": -1.25, "C39": -0.36, "C40": 0.43, "N42": -1.04, "C43": 0.32, "C45": 0.01, "C49": 0.02}, "work_function_eV": {"clean": 5.1, "with_it": 3.52}, "d_band_centre_of_the_bonded_atoms_when_clean_eV": -1.15, "moment_of_the_cell_μB": 0.11, "largest_move_of_a_slab_atom_Å": 0.27, "wavenumbers_cm-1": "55i 63 65 70 77 84 92 101 107 110 119 126 133 139 144 155 192 193 200 206 214 217 220 230 237 241 249 257 260 266 269 299 311 334 341 364 377 387 397 409 423 430 432 438 465 467 512 524 536 603 606 638 672 696 764 794 804 820 833 887 888 896 897 899 910 916 921 922 927 938 938 962 1032 1068 1075 1093 1098 1100 1101 1108 1109 1119 1138 1142 1151 1154 1159 1164 1201 1221 1225 1285 1286 1293 1296 1310 1330 1334 1337 1341 1345 1346 1348 1357 1361 1364 1367 1374 1387 1416 1421 1422 1423 1424 1425 1427 1427 1436 1439 1440 1441 1443 1446 1449 1452 1931 2886 2897 2911 2917 2920 2927 2928 2931 2933 2937 2940 2970 2981 2984 2986 2990 2993 2997 2997 3000 3001 3004 3004 3005 3007 3012 3013 3013 3013 3056", "structure_Å": "Co1 0.00 0.00 1.36; C2 1.11 2.94 3.18; H3 1.75 2.07 3.00; H4 1.37 3.71 2.44; H5 1.33 3.34 4.18; C6 -0.36 2.56 3.08; H7 -0.58 1.80 3.85; C8 -1.27 3.76 3.32; H9 -1.04 4.58 2.61; H10 -2.33 3.50 3.21; H11 -1.12 4.15 4.34; N12 -0.63 1.90 1.77; C13 -1.85 1.15 1.62; H14 -2.89 1.75 1.72; C15 -1.84 -0.13 2.30; H16 -1.54 -0.24 3.35; N17 -2.69 -1.07 1.76; C18 -3.24 -2.16 2.59; H19 -3.61 -2.91 1.86; C20 -4.44 -1.66 3.40; H21 -4.13 -0.88 4.11; H22 -5.21 -1.25 2.73; H23 -4.88 -2.50 3.96; C24 -2.19 -2.84 3.46; H25 -1.35 -3.20 2.84; H26 -2.64 -3.72 3.94; H27 -1.80 -2.18 4.25; C28 5.48 3.43 3.05; H29 6.49 3.55 2.62; H30 4.81 4.15 2.57; H31 5.54 3.68 4.12; C32 4.98 2.00 2.93; H33 3.97 1.96 3.39; C34 5.92 1.04 3.66; H35 5.97 1.29 4.73; H36 5.60 -0.01 3.56; H37 6.93 1.12 3.24; N38 4.83 1.49 1.53; C39 3.93 0.40 1.39; C40 3.05 -0.11 2.39; H41 3.27 0.03 3.45; N42 1.99 -0.90 2.07; C43 1.56 -1.81 3.19; H44 0.67 -2.32 2.80; C45 2.64 -2.85 3.48; H46 2.25 -3.60 4.18; H47 3.53 -2.38 3.93; H48 2.95 -3.36 2.56; C49 1.16 -1.04 4.45; H50 2.03 -0.64 4.99; H51 0.48 -0.21 4.22; H52 0.65 -1.73 5.14; Co(s) 1.53 -1.33 0.18; Si(s) -0.70 -2.04 0.02; Si(s) 1.34 0.97 -0.18; Si(s) -0.81 2.71 0.05; Co(s) -2.97 1.69 0.05; Si(s) -3.18 -0.66 0.03; Co(s) 3.40 1.80 0.01; Si(s) 5.67 2.46 0.05; Si(s) 3.60 -0.60 -0.18"}}, "run_times": ["a search for a fragment's poses with the learned potential PET-MAD (172 atoms): 2,412 s on 16 vCPUs (Intel Xeon).", "a search for a step's saddles with the learned potential PET-MAD, 2 runs (172 atoms): 3,851 to 3,853 s each on 16 vCPUs (AMD EPYC).", "rev-vdW-DF2 search for a saddle and its ends in our DFT code, with the learned potential PET-MAD choosing the steps, 3 runs (172 atoms): 1,653 to 34,034 s each on 16 vCPUs (AMD EPYC, Intel Xeon).", "rev-vdW-DF2 relaxation of a slab in our DFT code (120 atoms): 55 s on 16 vCPUs (AMD EPYC).", "rev-vdW-DF2 single point on a slab in our DFT code, with a search for lower electronic states, 3 runs (120 to 172 atoms): 70 to 1,834 s each on 16 vCPUs (AMD EPYC, Intel Xeon).", "r²SCAN+rVV10 single point on a slab in our DFT code, with a search for lower electronic states, 2 runs (120 to 172 atoms): 239 to 1,582 s each on 16 vCPUs (AMD EPYC).", "optB88-vdW single point on a slab in our DFT code, with a search for lower electronic states, 2 runs (120 to 172 atoms): 33 to 893 s each on 16 vCPUs (AMD EPYC, Intel Xeon).", "RPBE single point on a slab in our DFT code, with a search for lower electronic states, 2 runs (120 to 172 atoms): 49 to 553 s each on 16 vCPUs (AMD EPYC, Intel Xeon).", "searches for saddles and their ends with a learned potential, and not DFT (172 atoms): 18 s on one shared H100.", "rev-vdW-DF2 force constants of an adsorbate by finite differences in our DFT code, 9 runs (172 atoms): 1,585 to 5,165 s each on 16 vCPUs (AMD EPYC, Intel Xeon)."]}